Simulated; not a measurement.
{"formula": "CdZnS2", "space_group": "Pmc2_1", "property": "point defect", "of": {"defect": "Cd vacancy"}, "method": {"name": "r²SCAN supercell at one k-point, searched from several starting structures in PBEsol, corrected for its size, and set against HSE06's band edges", "program": "VASP 6.6.1, with our DFT code for the band edges and the permittivity, and pydefect 0.10.1 for the correction", "known_error": "This sort of defect wasn't checked systematically, but donors' levels deeper than 0.1 eV were 0.4 eV from measured ones on average, and anion vacancies' 0.6 eV, and localised holes were up to 0.8 eV too deep; formation energies were 0.5 eV off for Schottky and Frenkel pairs, nearly all in halides, and a like calculation of neutral oxygen vacancies was 0.8 eV off."}, "notes": ["Charges from +4 to −2 were calculated, in a supercell of 48 atoms whose images lie 9.5 Å apart. There, at one mean-value k-point, away from Γ, VASP relaxed 46 defect structures with PBEsol, and then, with r²SCAN, the best at each charge that the defect held. A relaxation stops, often at its first step in the second functional, once it is predicted to gain under 4 meV more in the first or 8 meV in the second, and that gain is counted. One that runs out of steps may have up to 50 meV left. The size correction (after Kumagai and Oba) uses a static permittivity of 8.6 to 9.1 by axis.", "At a charge of 0 or above, the vacancy's holes can bond the anions around it in many ways. So further starting structures brought those anions together, or moved one towards the empty site. The most promising new structures, if any, were also relaxed in r²SCAN, and count where it finds them clearly lower. A still lower one isn't ruled out.", "The remaining notes are on the crystal's structure and ground state.", "The gap in r²SCAN is typically 20 to 30% too narrow, by our tests."], "caution": "Some of these results are doubtful; see the notes after them.", "structure": {"cell": {"a": 3.951, "b": 6.937, "c": 6.516}, "sites": [["Cd", "2a", 0, 0.1718, 0], ["Zn", "2b", 0.5, 0.338, 0.4961], ["S", "2a", 0, 0.1803, 0.3903], ["S", "2b", 0.5, 0.3533, 0.8548]], "relaxed_in": "r²SCAN", "starting_structure": "a calculated one from the Alexandria database"}, "values": {"host_band_gap_eV": 2.62, "stable_charges": [2, -1, -2], "further_charges_may_be_stable": true, "transition_levels": [{"charges": "+2/-1", "above_valence_band_eV": null, "below_conduction_band_eV": null}, {"charges": "-1/-2", "above_valence_band_eV": 1.16, "below_conduction_band_eV": 1.46, "kind": "hole localised at the defect"}], "formation_energy_with_fermi_level_at_valence_band_top_eV": {"+4": 1.88, "+2": 1.18, "0": 2.55, "-1": 3.2, "-2": 4.36}, "formation_energy_with_fermi_level_in_mid_gap_eV": 1.74, "growth_for_these_energies": {"favours_the_defect": "most", "chemical_potentials_from_elements_at_0_K_eV": {"Cd": -1.62}, "in_equilibrium_with": ["the phases into which the crystal would decompose, in its place", "elemental S", "solid CdS from the Materials Project"]}, "opposite_growth": {"chemical_potentials_from_elements_at_0_K_eV": {"Cd": 0.0}, "in_equilibrium_with": ["the phases into which the crystal would decompose, in its place", "elemental Cd"], "adds_to_formation_energy_eV": 1.62}, "unpaired_electrons": {"+2": 0, "-1": 1, "-2": 0}, "capture_of_a_carrier": {"charge_before": -1, "captures": "electron", "zero_phonon_line_eV": 1.45, "relaxation_energy_eV": 0.33, "mean_phonon_energy_meV": 23, "huang_rhys_factor": 14.4, "classical_barrier_to_nonradiative_capture_eV": 0.95, "emission_peak_if_radiative_eV": 1.12, "emission_width_at_300_K_eV": 0.32}}, "ground_state": {"method": "r²SCAN", "program": "our DFT code", "energy_above_hull_meV_per_atom": 13, "magnetic_order": "none"}, "notes_on_the_results": {"notes": ["Aligned by the mean electrostatic potential, HSE06's valence-band top lies 0.42 eV below r²SCAN's, and its conduction-band bottom 0.20 eV above r²SCAN's, whose gap is 2.00 eV with the supercell's settings. Unless it is said below, a deep level stays put while those edges move, so its depth changes by that edge's shift.", "The level (+2/−1) isn't settled, since if the localised hole comes out too deep, it comes out too near the valence band. The crossing (+2/−2) doesn't depend on that, and lies 0.80 eV above the valence-band top. At the level (−1/−2) the hole is localised on a single S (one with 1 Cd and 2 Zn neighbours). Its energy is taken from the orbital that it empties, in the distorted cell with that orbital filled, since r²SCAN would spread it out, and moves with the valence-band top from r²SCAN to HSE06.", "At a charge of −2, its 4 nearest S (at first 2.54 Å away) move about 0.15 Å inwards. At a charge of +2, one S atom nearby moves 2.9 Å, into the empty site, and then has 2 S at 2.11 Å. At a charge of −1 the defect has the localised hole. 61% of its orbital is on one S, with 8% on another S nearby. The first S's 2 bonds to Zn, of 2.27 Å, lengthen by 0.08 Å, and its bond to Cd, of 2.47 Å, lengthens by 0.10 Å. The S moves 0.22 Å relative to those neighbours.", "At a charge of 0 it or the atoms near it can rearrange, but the best such structure that was found misses being stable by 0.02 eV where it comes nearest: one S atom nearby moves 1.1 Å, and then has 1 S at 2.11 Å, 1 Zn at 2.44 Å and 1 Cd at 2.55 Å, while one other S atom moves 1.0 Å.", "These energies put the crystal 13 meV per atom above its competing phases of other formulas, which is within the functional's error, so it is taken as level with them, which narrows the chemical potentials' range or fixes them.", "At a charge of −1 the defect can capture an electron from the conduction-band bottom, which frees 1.45 eV. The atoms then move, by 3.2 amu^½ Å in mass-weighted distance, and give 0.33 eV to phonons, so the emission peaks at 1.12 eV. Of that relaxation, 0.08 eV is the correction for the cell's size, mostly for the ions' polarisation beyond it. The motion and its forces are only those within the cell. By the forces that set off that motion, the phonons' mean energy is 23 meV, and so the Huang–Rhys factor is 14. That makes the band 0.21 eV wide at half its height in the cold, and 0.32 eV at 300 K. The two states' parabolas cross 0.95 eV up, which is the classical barrier to capture without light. Any error in HSE06's gap passes into these energies. Stiff modes rule the phonons' mean energy, so the Huang–Rhys factor is a lower bound. In our tests in GaN, this method's emission peaks were 0.15 to 0.9 eV too low.", "These numbers aren't settled, and are only for information. Counted from the valence-band top, the runs put the level (+2/−1) at 0.67 eV.", "With the Fermi level less than 0.44 eV below the conduction-band bottom its energy is below zero, so it would form until it had pushed the Fermi level back.", "The size correction reaches 2.2 eV, so the energy at a charge of +4 is less sure. Only the nearest neighbours are listed, so longer bonds may be left out. HSE06 often makes so wide a gap too narrow, by a few tenths of an eV or, in the widest, by over 2 eV, so levels may lie further from one edge or both than is given, and one just inside the true gap may be missed. The edges' error also passes into the formation energies of charged states, and of those with a shallow or localised carrier.", "Another form of this crystal is 5 meV per atom lower, so this one may be unstable to a distortion that this supercell can't hold."]}, "run_times": {"this_property": ["Our DFT code, r²SCAN single point (8 atoms, 54 k-points): 10 s on 4 vCPUs (AMD EPYC).", "Our DFT code, HSE06 single point (8 atoms, 54 k-points): 39 s on 16 vCPUs (AMD EPYC).", "Our DFT code, r²SCAN single point with band energies (8 atoms, 108 k-points, bands at 4 k-points): 12 s on 4 vCPUs (AMD EPYC).", "Our DFT code, r²SCAN DFPT Γ-point phonons, permittivity and Born charges with their ground state (8 atoms, 90 k-points, further k-points of its own for the field's response): 36 s on 16 vCPUs (AMD EPYC).", "pydefect, finite-size charge corrections, 53 runs: 2 to 4 s each on 4 vCPUs, summing to 1.9 min.", "Its runs, timed or not, include those on the perfect crystal, and any on an element, but not those behind its hull of competing phases."]}}